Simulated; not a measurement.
{"formula": "Rb6I3Br2Cl", "space_group": "C2/m", "property": "refractive index and optical absorption", "method": {"name": "r²SCAN with spin–orbit coupling, by independent particles, with the shift that would give HSE06's gap without the coupling, and without excitons, local fields or phonons", "program": "dft", "known_error": "In our tests it missed 15 measured gaps of compounds of Tl, Pb or Bi by 0.4 eV on average, mostly too low, and eight refractive indices were 4% too high."}, "notes": ["Each transition is smeared by 0.1 eV, which limits how well an onset is placed.", "The onsets rest on HSE06's gap, which is too narrow in such halides, and leave out excitons, which lower a real edge and so take back part of that error. In our tests on five, that gap lay from 1.5 eV under the measured edge of absorption to 0.3 above it.", "The remaining notes are on the crystal's structure and ground state.", "The gap of a halide in r²SCAN+rVV10 is typically 25 to 35% too narrow, by our tests.", "With spin–orbit coupling a gap in r²SCAN+rVV10 is usually too narrow, so it needn't be nearer the real one than the gap without."], "structure": {"cell": {"a": 21.654, "b": 4.958, "c": 9.944, "beta": 103.46}, "sites": [["Rb", "4i", 0.1588, 0, 0.591], ["Rb", "4i", 0.1709, 0, 0.0735], ["Rb", "4i", 0.4973, 0, 0.2686], ["I", "2a", 0, 0, 0], ["I", "4i", 0.3316, 0, 0.6653], ["Br", "4i", 0.3345, 0, 0.1681], ["Cl", "2c", 0, 0, 0.5]], "relaxed_in": "r²SCAN+rVV10", "starting_structure": "a calculated one from the Alexandria database"}, "values": {"refractive_index_at_long_wavelengths": 1.65, "electronic_permittivity": 2.73, "refractive_index_at_589_nm": 1.68, "birefringence_at_long_wavelengths": 0.005, "birefringence_at_589_nm": 0.005, "abbe_number": 31, "onset_of_direct_absorption_at_1_per_μm_eV": 4.72, "onset_above_band_gap_eV": 0.15, "onset_of_direct_absorption_at_10_per_μm_eV": 5.85, "direct_absorption_at_589_nm_per_μm": 0, "efficiency_of_an_ideal_solar_cell_0.5_μm_thick_by_direct_absorption_percent": 0.0}, "ground_state": {"method": "r²SCAN+rVV10", "program": "dft", "energy_above_hull_meV_per_atom": 11, "magnetic_order": "none"}, "notes_on_the_results": {"notes": ["Every transition is moved up by 0.44 eV, which without the coupling would make the least direct gap 4.87 eV, as in HSE06. The coupling narrows r²SCAN's least direct gap by 0.30 eV, to 4.13 eV, which the shift makes 4.57 eV. It narrows r²SCAN's band gap by 0.30 eV, and the same change turns the 4.87 eV in HSE06 into 4.57 eV.", "Some polarisation reaches 1 per μm at 4.66 eV, and at 4.84 eV all of them do, a spread of 0.17 eV. The first polarisation lies along b and the last at 34° from c, 90° apart.", "Up to 12 eV, the mean ε₂, smoothed by 0.1 eV, has peaks of 3.3 at 7.1 eV and 3.9 at 8.9 eV.", "Without the coupling, by the same functional and shift, absorption would reach 1 per μm at 4.94 eV, which is 0.07 eV above its band gap of 4.87 eV; the spread between polarisations would be 0.27 eV; the index at 589 nm would be 1.68; the Abbe number would be 31.5; a film's efficiency would be 0.0%."]}, "run_times": {"this_property": ["r²SCAN single point (12 atoms, 24 k-points): 20 s on 4 vCPUs (Intel Xeon).", "r²SCAN single point (12 atoms, 96 k-points): 10 s on 16 vCPUs (Intel Xeon).", "r²SCAN single point with band energies (12 atoms, 24 k-points, bands at 60 k-points): 46 s on 16 vCPUs (Intel Xeon).", "r²SCAN single point with band energies (12 atoms, 24 k-points, bands at 5 k-points): 17 s on 4 vCPUs (Intel Xeon).", "HSE06 single point with band energies (12 atoms, 15 k-points, bands at 5 k-points): 34 s on 16 vCPUs (Intel Xeon).", "r²SCAN+SOC single point with band energies (12 atoms, 24 k-points, with a search for the band edges over many further k-points): 19 s on 16 vCPUs (Intel Xeon).", "r²SCAN+SOC single point with independent-particle optics (12 atoms, 80 k-points, 640-point k-mesh for the optics, 298 bands): 19 min on 16 vCPUs (Intel Xeon).", "r²SCAN single point with independent-particle optics (12 atoms, 80 k-points, 640-point k-mesh for the optics, 149 bands): 3.3 min on 16 vCPUs (Intel Xeon).", "r²SCAN single point with independent-particle optics (12 atoms, 36 k-points, 149 bands, k·p interpolation between the k-points): 95 s on 4 vCPUs (Intel Xeon).", "Together these used 6.5 vCPU-hours."]}}